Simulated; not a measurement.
{"formula": "CrHfN2", "space_group": "I4_1/amd", "property": "magnetic moments under pressure", "method": {"name": "r²SCAN, from cells of slightly less and more volume with the shape and atoms relaxed, at 0 K", "program": "dft", "known_error": "In our tests of r²SCAN on three strongly magnetic metals, the net moment's fall with pressure was within 12% of the measured one in two of them, but three times too small in YFe₂, and in 29 crystals whose d ln m/d ln V was 1 or more, another meta-GGA found no magnetic order in half, and typically differed by a factor of two in the rest."}, "notes": ["The values leave out spin–orbit coupling.", "The remaining notes are on the crystal's structure and ground state.", "r²SCAN can give a metal moments that are too large, or that the real one lacks, and can choose the wrong order.", "r²SCAN puts the magnetic metals Cr, Fe and Co too low in energy beside many of their compounds, so this crystal's energy above the hull may be too high."], "structure": {"origin_choice": 2, "cell": {"a": 4.419, "c": 8.648}, "sites": [["Cr", "4a", 0, 0.75, 0.125], ["Hf", "4b", 0, 0.25, 0.375], ["N", "8e", 0, 0.25, 0.1204]], "relaxed_in": "r²SCAN", "starting_structure": "a calculated one from the Alexandria database"}, "values": {"log_moment_slope_with_log_volume": 0.82, "hydrostatic_bulk_modulus_GPa": 238}, "ground_state": {"method": "r²SCAN", "program": "dft", "energy_above_hull_meV_per_atom": 38, "magnetic_order": "ferromagnetic"}, "notes_on_the_results": {"notes": ["With 2% less and more volume (steps of 0.02 in ln V), and the shape and atoms relaxed, in the same magnetic order, the pressure changes by +4.99 and −4.54 GPa, which is a bulk modulus of 238 GPa. Each 1% of volume changes a by 0.35% and c by 0.30%.", "The integral of the spin density's size, which is 0.84 μB per atom, changes by −1.67% when squeezed and by +1.61% when stretched, so d ln m/d ln V is 0.82. The net moment changes by −0.055 and +0.059 μB per formula unit."]}, "run_times": {"this_property": ["r²SCAN relaxation in a fixed cell, 7 runs (8 atoms, 1,024 k-points, spin-polarised): from 8 s to 13 s (both of those: 3 steps) on 16 vCPUs, summing to 76 s."]}}